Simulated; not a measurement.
{"formula": "Sc4Si2C", "space_group": "C2/m", "property": "magnetic moments under pressure", "method": {"name": "r²SCAN, from cells of slightly less and more volume with the shape and atoms relaxed, at 0 K", "program": "dft", "known_error": "In our tests of r²SCAN on three strongly magnetic metals, the net moment's fall with pressure was within 12% of the measured one in two of them, but three times too small in YFe₂, and in 29 crystals whose d ln m/d ln V was 1 or more, another meta-GGA found no magnetic order in half, and typically differed by a factor of two in the rest."}, "caution": "The crystal's structure or ground state is in some doubt; see the notes after the results.", "values": {"log_moment_slope_with_log_volume": 0.03, "hydrostatic_bulk_modulus_GPa": 100}, "structure": {"cell": {"a": 10.645, "b": 3.646, "c": 7.596, "beta": 123.92}, "sites": [["Sc", "4i", 0.0844, 0, 0.3461], ["Sc", "4i", 0.341, 0, 0.9302], ["Si", "4i", 0.3763, 0, 0.3449], ["C", "2a", 0, 0, 0]], "relaxed_in": "r²SCAN", "starting_structure": "a calculated one from the Alexandria database"}, "ground_state": {"method": "r²SCAN", "program": "dft", "energy_above_hull_meV_per_atom": 96, "magnetic_order": "ferromagnetic", "kind_of_order_is_decided_in_this_method": false}, "notes_on_the_results": {"notes": ["With 2% less and more volume (steps of 0.02 in ln V), and the shape and atoms relaxed, in the same magnetic order, the pressure changes by +2.09 and −1.91 GPa, which is a bulk modulus of 100 GPa. Each 1% of volume changes a by 0.52%, b by 0.28% and c by 0.30%, and the angles too.", "The integral of the spin density's size, which is 0.33 μB per atom, changes by −0.09% when squeezed and by +0.03% when stretched, so d ln m/d ln V is 0.03. The net moment changes by −0.010 and +0.009 μB per formula unit.", "The remaining notes are on the crystal's structure and ground state.", "DFT often gives a metal weak moments that the real one lacks, so this one's may not be real."]}, "run_times": {"this_property": ["r²SCAN relaxation in a fixed cell, 7 runs (7 atoms, 756 k-points, spin-polarised): from 33 s (2 steps) to 66 s (3 steps) on 16 vCPUs (Intel Xeon), summing to 5.5 min."]}}